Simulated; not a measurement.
{"formula": "LaMgPd", "space_group": "Pmma", "property": "optical response and colour of a metal", "method": {"name": "r²SCAN", "program": "dft", "known_error": "In our tests on 21 metals, its reflectance near 633 nm missed the measured one by 4 percentage points in the median, but by 19 to 28 in copper, TiN and AuAl₂, and in an earlier test by 38 in VN."}, "notes": ["The spectrum is that of independent particles, without local fields or spin–orbit coupling. The free electrons' damping isn't calculated, but taken as 0.1 eV. The transitions between bands are smeared by 0.1 eV, and their lifetimes, which would smooth peaks and dips, are left out.", "A reflectance is a flat surface's at normal incidence, and the colour is that of its mirror reflection in daylight. They and ε are means over polarisations. The film is free-standing and has that mean ε, and the sunlight is AM1.5G. The sphere is far smaller than the wavelength, and a value for a range is a mean over photon energy. The dip is the lowest clear local minimum from 390 to 750 nm, and its place is only rough.", "r²SCAN misplaces the f levels of La, so the transitions from or to them are unreliable.", "The lowest plasmon is taken as the first energy at which ε₁ rises through zero with an ε₂ under 2, or under 5 if that zero is sharp. The strongest peak of energy loss can lie far higher. Over 8 eV ε₁ often grazes zero, so the plasmon can be many eV wide, and another zero could have counted. Its energy hasn't been tested against measurement."], "structure": {"cell": {"a": 13.866, "b": 4.078, "c": 7.787}, "sites": [["La", "2e", 0.25, 0, 0.1285], ["La", "4i", 0.0403, 0, 0.7623], ["Mg", "2f", 0.25, 0.5, 0.775], ["Mg", "4j", 0.1326, 0.5, 0.4288], ["Pd", "2e", 0.25, 0, 0.5441], ["Pd", "4j", 0.0993, 0.5, 0.0511]], "relaxed_in": "r²SCAN", "starting_structure": "a calculated one from the Alexandria database"}, "values": {"unscreened_plasma_energy_of_free_electrons_eV": 2.69, "least_unscreened_plasma_energy_over_polarisations_eV": 2.39, "polarisation_of_plasmon_and_onset": "along b", "lowest_plasmon_eV": 10.71, "interband_onset_eV": null, "reflectance_percent": {"450 nm": 45, "550 nm": 58, "633 nm": 61, "650 nm": 61}, "permittivity_at_633_nm": {"ε1": -7.5, "ε2": 16}, "dip_in_reflectance": {"wavelength_nm": 410, "reflectance_percent": 42}, "interband_ε2": {"0.5 eV": 97, "0.75 eV": 59, "1 eV": 33, "1.25 eV": 26, "1.5 eV": 21, "2 eV": 15, "3 eV": 8.8, "5 eV": 5.7}, "plasmonic_quality_−ε1/ε2_at_633_nm": 0.47, "colour_CIELAB": {"L*": 81, "a*": -1, "b*": 13, "C*": 13}, "sunlight_absorbed_by_an_opaque_piece_percent": 39, "daylight_through_a_10_nm_film_percent": 34, "width_of_hyperbolic_range_eV": 0.0, "absorption_of_a_small_sphere_in_water_um2_per_um3": {"400 to 700 nm": 25, "700 to 1350 nm": 5.8}, "mean_interband_ε2_from_800_to_2500_nm": 42}, "ground_state": {"method": "r²SCAN", "program": "dft", "energy_above_hull_meV_per_atom": 23, "magnetic_order": "none"}, "notes_on_the_results": {"notes": ["The free electrons' plasma energy is 2.69 eV (2.6 along a, 3.0 along b and 2.4 along c). The plasmon is given for light polarised along b, where the crystal conducts best. That polarisation's ε₁ first rises through zero at 2.77 eV, but with an ε₂ of 9.5 that is too damped to count as a plasmon. The lowest zero that is sharp, or has little loss, is the plasmon at 10.71 eV.", "For light polarised along b, the ε₂ of the transitions between bands is already over 1 at 0.3 eV, the lowest energy that is looked at, so no onset is given. A clear window, in which it stays under 1 just above the plasmon, is looked for only where the plasmon lies under 5 eV.", "The absorption of a small sphere of it in water has no strong, clear peak between 0.5 and 5 eV, but rises to 82 μm² per μm³ by 5 eV. The sphere's plasmon needs ε₁ near −3.5 and a small ε₂.", "From 2.77 eV to 3.16 eV, ε₁ is negative for one polarisation and positive for another. But to count as hyperbolic it has to be larger in size than ε₂ in both, and no such range is 0.05 eV wide. Within that stretch it comes nearest at 3.00 eV, where ε is −1.8 + 7.7i along a, 0.91 + 11i along b and −0.42 + 7.9i along c.", "The remaining notes are on the crystal's structure and ground state.", "The crystal lies 23 meV per atom above another structure of this formula, one from the Materials Project in space group P-62m."]}, "run_times": {"this_property": ["r²SCAN single point with independent-particle optics (18 atoms, 162 k-points, 346 bands, k·p interpolation between the k-points): 2.5 min on 16 vCPUs (Intel Xeon)."]}}